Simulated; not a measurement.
{"formula": "InP", "space_group": "F-43m", "property": "the gap in a hybrid that is tuned to an exact condition in this crystal", "method": {"name": "an optimally tuned hybrid, starting from the crystal as relaxed in r²SCAN+rVV10", "program": "Our DFT code; Quantum ESPRESSO 7.5 and the patched development version 8.0dev_s227 for the tuning; Wannier90 4.0.3", "run_in": "an optimally tuned hybrid with spin–orbit coupling", "in_general": "It is a PBE-based variant of Wing et al.'s hybrid (arXiv:2012.03278). Exact exchange has a share 1/ε∞ at long range. At short range it is tuned until removing an electron from a valence Wannier function costs its level's depth. Elements beyond Ni bring spin–orbit coupling. On 16 simple solids' measured cells, ours missed measured gaps by 0.13 eV on average, 0.4 at worst, allowing for omitted zero-point motion. Quantum ESPRESSO gives the energies, Wannier90 the function, pydefect the images' term and our DFT code the bands. Our own scripts find the share and the function's level and spread, and take spin–orbit coupling and off-mesh edges from a simpler hybrid.", "caveats": ["With r²SCAN's permittivity in place of a hybrid's, this version's gaps lay 0.1 eV under the published method's on average in 16 solids, and 0.3 eV under at most."]}, "notes": ["The crystal as relaxed in r²SCAN+rVV10 was calculated, with no atom moved, in a hybrid based on PBE whose share of exact exchange changes smoothly with the distance between electrons, from one value to another, and is half-way at 1.3 Å. That distance, set by a range parameter of 0.2 per bohr, is held fixed. Quantum ESPRESSO and Wannier90 tuned the share, and our DFT code gave the bands."], "values": {"band_gap_by_the_optimally_tuned_hybrid_in_eV": 1.39, "excess_of_the_least_direct_gap_over_the_band_gap_by_the_optimally_tuned_hybrid_in_eV": 0, "tuned_share_of_exact_exchange_at_short_range_in_%": 21.8, "spread_of_the_Wannier_function_that_it's_tuned_on_in_Å²": 3.67}, "structure": {"cell": {"a": 5.886}, "sites": [["In", "4a", 0, 0, 0], ["P", "4c", 0.25, 0.25, 0.25]], "relaxed_in": "r²SCAN+rVV10", "starting_structure": "a measured one from the Crystallography Open Database"}, "notes_on_the_results": {"notes": ["At long range the share is 10.4%, the inverse of the electronic permittivity, which by perturbation theory in r²SCAN is 9.62.", "The share at short range was tuned on a Wannier function of the topmost isolated valence bands (3 per formula unit), the one whose mean level was highest in a first trial. Its centre is 0.39 Å from P, and its spread is 3.67 Å².", "In exact theory, taking an electron out of the highest filled level costs just that level's depth. A solid's bands are too spread out to show whether a hybrid obeys this, so it is asked of the function. In a cell of 32 atoms, with 0.23 eV added for the hole's periodic images, taking the electron out cost 0.03 eV more than the depth at a share of 20%, and 0.03 eV less than the depth at a share of 24%. A straight line through those gives the tuned share, 21.8%. An error of a tenth in the images' term would move that by 1.6 points.", "Band gap in the tuned hybrid, with spin–orbit coupling: 1.39 eV, direct, at Γ. Without the coupling the band gap is 1.43 eV."]}, "run_times": {"this_calculation": ["Our DFT code, r²SCAN DFPT permittivity and Born charges with their ground state (2 atoms, 432 k-points, 1,536-point non-uniform k-mesh for the field's response in a reduced basis): 64 s on 4 vCPUs (Intel Xeon).", "pydefect, image-charge correction: 1 s on 4 vCPUs (AMD EPYC).", "Our DFT code, PBE-based global hybrid single point with band energies (2 atoms, 7×7×7 k-mesh, bands at 2 k-points): 23 s on 16 vCPUs (Intel Xeon).", "Our DFT code, range-separated hybrid single point (2 atoms, 7×7×7 k-mesh): 12 s on 16 vCPUs (Intel Xeon).", "Our DFT code, r²SCAN+SOC single point with band energies (2 atoms, 5×5×5 k-mesh, with a search for the band edges over many further k-points): 5 s on 4 vCPUs (Intel Xeon).", "Our DFT code, PBE-based global hybrid+SOC single point (2 atoms, 7×7×7 k-mesh): 20 s on 16 vCPUs (Intel Xeon)."]}}